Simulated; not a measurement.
{"formula": "Sr2WMoO6", "space_group": "P2_1/c", "property": "electric field gradients and quadrupole couplings", "method": {"name": "r²SCAN+U (U = 3 eV on W and 2.7 eV on Mo)", "program": "dft", "known_error": "In our tests on 74 crystals, none a known magnet or with a U, 83 quadrupole couplings lay typically 10% from the measured ones, but small ones can be far off, and in four salts with nearly degenerate d orbitals Fe's Mössbauer splittings were mostly 1.6 to 3 times too large."}, "notes": ["The gradients are for atoms at rest. Vzz is the tensor's principal value of largest size. A coupling is the size of eQVzz/h, for the isotope's tabulated quadrupole moment Q (Stone, IAEA, INDC(NDS)-0833, 2021). A site's number counts its element's sites in the structure's order.", "Spin–orbit coupling is left out, which can move the gradients at and beside W. In our tests it moved some heavy elements' by next to nothing, and Bi's in Bi₂Se₃ by over half.", "We haven't compared a gradient at W with measurement, so the known error doesn't cover it.", "The gradients are those of the magnetic state, whose order, uneven filling of the orbitals or slight distortion can give a site a gradient or an asymmetry that the structure's symmetry forbids. Where it makes a site's atoms differ, the largest is given. An NQR line leaves out the hyperfine field of that order, which would split it.", "The remaining notes are on the crystal's structure and ground state.", "The gap in r²SCAN+U may be too narrow, but a U on Mo or W can also open a gap in a crystal that is really a metal.", "The magnetic orders were compared without spin–orbit coupling, which is strong on W, and can change which is lowest.", "r²SCAN+U can choose the wrong magnetic order, or give one to a crystal that really has none."], "caution": "The crystal's structure or ground state is in some doubt; see the notes after the results.", "structure": {"cell": {"a": 5.724, "b": 5.74, "c": 9.771, "beta": 126}, "sites": [["Sr", "4e", 0.2574, 0.0242, 0.7499], ["W", "2a", 0, 0, 0], ["Mo", "2d", 0.5, 0, 0.5], ["O", "4e", 0.1783, 0.0083, 0.2381], ["O", "4e", 0.2489, 0.7277, 0.0332], ["O", "4e", 0.3041, 0.216, 0.0318]], "relaxed_in": "r²SCAN+U (U = 3 eV on W and 2.7 eV on Mo)", "starting_structure": "a calculated one from the Alexandria database"}, "values": {"sites": {"Sr": {"Vzz_1e21_V_per_m2": 4.08, "asymmetry": 0.46, "isotope": "87Sr", "quadrupole_coupling_size_MHz": 30.1, "highest_NQR_line_MHz": 4.93}, "W": {"Vzz_1e21_V_per_m2": 10.7, "asymmetry": 0.26}, "Mo": {"Vzz_1e21_V_per_m2": 2.59, "asymmetry": 0.29, "isotope": "95Mo", "quadrupole_coupling_size_MHz": 1.38, "highest_NQR_line_MHz": 0.406}, "O1": {"Vzz_1e21_V_per_m2": 2.7, "asymmetry": 0.31, "Vzz_axis": "towards a neighbouring Mo", "isotope": "17O", "quadrupole_coupling_size_MHz": 1.67, "highest_NQR_line_MHz": 0.493}, "O2": {"Vzz_1e21_V_per_m2": 5.18, "asymmetry": 0.51, "Vzz_axis": "along its bonds to Mo and W", "isotope": "17O", "quadrupole_coupling_size_MHz": 3.21, "highest_NQR_line_MHz": 0.919}, "O3": {"Vzz_1e21_V_per_m2": 5.12, "asymmetry": 0.65, "Vzz_axis": "along its bonds to Mo and W", "isotope": "17O", "quadrupole_coupling_size_MHz": 3.17, "highest_NQR_line_MHz": 0.888}}}, "ground_state": {"method": "r²SCAN+U", "program": "dft", "energy_above_hull_meV_per_atom": 0, "magnetic_order": "antiferromagnetic"}, "notes_on_the_results": {"notes": ["By Löwdin's projections, O1's p orbital along the axis of Vzz holds 1.61 electrons, and the two across it 1.68 each on average; O2's p orbital along the axis of Vzz holds 1.59 electrons, and the two across it 1.72 each on average; O3's p orbital along the axis of Vzz holds 1.59 electrons, and the two across it 1.72 each on average. These counts move charge from anions to cations, so they compare only between sites with like neighbours, and to about 0.03 electron. In our tests an imbalance of under 0.2 electron followed the gradient poorly.", "The remaining notes are on the crystal's structure and ground state.", "The lowest calculated mixture of competing phases rests on the fitted energy of Mo, with which that metal's compounds are usually off by 0.1 eV for each of its atoms, and seldom by over 0.3. Alloys and other metal-rich compounds of Mo are left out in r²SCAN+U, and one of them might lower the mixture.", "The electrons with a U may settle in several states, and this is the lowest that a search found in this cell."]}, "run_times": {"this_property": ["r²SCAN+U single point with electric field gradients (20 atoms, 150 k-points, spin-polarised): 54 s on 16 vCPUs (AMD EPYC).", "r²SCAN+U single point (20 atoms, 150 k-points, spin-polarised): 63 s on 16 vCPUs (AMD EPYC).", "Together these used 31 vCPU-minutes."]}}